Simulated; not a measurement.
{"formula": "YRhAl4", "space_group": "Cmcm", "property": "optical response and colour of a metal", "method": {"name": "r²SCAN", "program": "dft", "known_error": "In our tests on 21 metals, its reflectance near 633 nm missed the measured one by 4 percentage points in the median, but by 19 to 28 in copper, TiN and AuAl₂, and in an earlier test by 38 in VN."}, "notes": ["The spectrum is that of independent particles, without local fields or spin–orbit coupling. The free electrons' damping isn't calculated, but taken as 0.1 eV. The transitions between bands are smeared by 0.1 eV, and their lifetimes, which would smooth peaks and dips, are left out.", "A reflectance is a flat surface's at normal incidence, and the colour is that of its mirror reflection in daylight. They and ε are means over polarisations. The film is free-standing and has that mean ε, and the sunlight is AM1.5G. The sphere is far smaller than the wavelength, and a value for a range is a mean over photon energy.", "The lowest plasmon is taken as the first energy at which ε₁ rises through zero with an ε₂ under 2, or under 5 if that zero is sharp. The strongest peak of energy loss can lie far higher. Over 8 eV ε₁ often grazes zero, so the plasmon can be many eV wide, and another zero could have counted. Its energy hasn't been tested against measurement."], "values": {"unscreened_plasma_energy_of_free_electrons_eV": 4.46, "least_unscreened_plasma_energy_over_polarisations_eV": 2.68, "polarisation_of_plasmon_and_onset": "along a", "lowest_plasmon_eV": 15.91, "interband_onset_eV": null, "reflectance_percent": {"450 nm": 56, "550 nm": 56, "633 nm": 60, "650 nm": 60}, "permittivity_at_633_nm": {"ε1": -4.0, "ε2": 23}, "interband_ε2": {"0.5 eV": 41, "0.75 eV": 45, "1 eV": 40, "1.25 eV": 32, "1.5 eV": 27, "2 eV": 22, "3 eV": 14, "5 eV": 7.8}, "plasmonic_quality_−ε1/ε2_at_633_nm": 0.18, "colour_CIELAB": {"L*": 80, "a*": 2, "b*": 1, "C*": 2}, "sunlight_absorbed_by_an_opaque_piece_percent": 39, "daylight_through_a_10_nm_film_percent": 22, "width_of_hyperbolic_range_eV": 0.0, "absorption_of_a_small_sphere_in_water_um2_per_um3": {"400 to 700 nm": 14, "700 to 1350 nm": 4.5}, "mean_interband_ε2_from_800_to_2500_nm": 37}, "structure": {"cell": {"a": 4.157, "b": 15.764, "c": 6.598}, "sites": [["Y", "4c", 0, 0.3818, 0.25], ["Rh", "4c", 0, 0.7233, 0.25], ["Al", "4a", 0, 0, 0], ["Al", "4c", 0, 0.5723, 0.25], ["Al", "8f", 0, 0.1861, 0.0517]], "relaxed_in": "r²SCAN", "starting_structure": "a calculated one from the Alexandria database"}, "ground_state": {"method": "r²SCAN", "program": "dft", "energy_above_hull_meV_per_atom": 82, "magnetic_order": "none"}, "notes_on_the_results": {"notes": ["The free electrons' plasma energy is 4.46 eV (5.6 along a, 2.7 along b and 4.6 along c). The plasmon is given for light polarised along a, where the crystal conducts best. With the transitions between bands, the lowest plasmon lies at 15.91 eV, where that polarisation's ε₁ rises through zero and ε₂, with the free electrons' part, is 0.39.", "For light polarised along a, the ε₂ of the transitions between bands is already over 1 at 0.3 eV, the lowest energy that is looked at, so no onset is given. A clear window, in which it stays under 1 just above the plasmon, is looked for only where the plasmon lies under 5 eV.", "At 633 nm, by axis, ε is −7.6 + 23i along a, 3.3 + 24i along b and −7.9 + 21i along c. Depending on the polarisation, it reflects 63% along a, 54% along b and 63% along c, a contrast of 8 points by the unrounded values.", "The absorption of a small sphere of it in water has no strong, clear peak between 0.5 and 5 eV, but rises to 69 μm² per μm³ by 5 eV. The sphere's plasmon needs ε₁ near −3.5 and a small ε₂.", "From 0.40 eV to 2.52 eV, ε₁ is negative for one polarisation and positive for another. But to count as hyperbolic it has to be larger in size than ε₂ in both, and no such range is 0.05 eV wide. Within that stretch it comes nearest at 0.67 eV, where ε is −41 + 48i along a, 20 + 45i along b and −9.0 + 58i along c."]}, "run_times": {"this_property": ["r²SCAN single point with independent-particle optics (12 atoms, 360 k-points, 180-point k-mesh for the optics, 126 bands, k·p interpolation between the k-points): 2.1 min on 4 vCPUs (Intel Xeon)."]}}